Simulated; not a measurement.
{"formula": "CaAg6Au6", "space_group": "Immm", "property": "orbital make-up of the electronic states", "method": {"name": "r²SCAN, with Löwdin's projections of the states", "program": "our DFT code", "known_error": "In our tests on 61 crystals, our DFT code and VASP agreed within 0.05 eV on a centre and 1 point on a share nine times in ten, but another choice of orbitals often changes a share by 10 to 60% of itself, and typically moves a centre by 0.1 eV, or by 0.3 for an early metal's d and 0.7 for a metal's p."}, "notes": ["Our DFT code projects the states on free atoms' orbitals, made orthogonal by Löwdin's method, and our own script averages over energy, so counts and shares are approximate.", "A shell's centre is the mean energy of the middle 80% of its filled states, over all its element's atoms, and its marks are the means around their 10% and 90% points. Its count includes its share of the bonds, so a formally empty shell has one too.", "Energies are from the Fermi level, and states are counted down to −12 eV. A shell may have gaps between its marks, so its centre is a mean and needn't be a level. Weight in a distant band can pull a mark far out, and the centre too.", "Densities of states are of both spins, and are converged to about 5%, except beside narrow peaks and in dips. Those at the Fermi level are averaged over about 0.1 eV, so beside a steep edge they take in its tail.", "The empty d shell of Ca is projected on for the shares, and not for the counts.", "The d shell of Ca is wide enough to take in part of the neighbours' states, so its weight at the Fermi level can be too high.", "These states are calculated without spin–orbit coupling, which would split Au 5d."], "caution": "Some of these results are doubtful; see the notes after them.", "structure": {"cell": {"a": 5.485, "b": 9.506, "c": 9.537}, "sites": [["Ca", "2a", 0, 0, 0], ["Ag", "4g", 0, 0.3534, 0], ["Ag", "4h", 0, 0.2815, 0.5], ["Ag", "4i", 0, 0, 0.3539], ["Au", "4j", 0.5, 0, 0.2106], ["Au", "8k", 0.25, 0.25, 0.25]], "relaxed_in": "r²SCAN", "starting_structure": "a calculated one from the Alexandria database"}, "values": {"filled_shells": {"Ag 4d": {"electrons_per_atom": 9.9, "centre_eV": -4.64, "lower_mark_eV": -6.0, "upper_mark_eV": -3.2}, "Au 5d": {"electrons_per_atom": 9.8, "centre_eV": -4.56, "lower_mark_eV": -6.4, "upper_mark_eV": -2.8}}, "states_at_the_fermi_level_per_eV_per_atom": 0.28, "mean_states_per_eV_per_atom_in_ranges_from_the_fermi_level": {"−1.5 to 0 eV": 0.25, "−0.3 to 0 eV": 0.27, "0 to 0.3 eV": 0.27, "0 to 1.5 eV": 0.34}, "shares_at_the_fermi_level_percent": {"Au 5d": 12, "Ca 3d": 8, "Ag 4d": 6, "the rest": 73}, "states_at_the_fermi_level_per_eV_per_atom_of_its_element": {"Ca 3d": 0.3, "Ag 4d": 0.039, "Au 5d": 0.074}}, "ground_state": {"method": "r²SCAN", "program": "our DFT code", "energy_above_hull_meV_per_atom": 50, "magnetic_order": "none"}, "notes_on_the_results": {"notes": ["Within 1.5 eV of the Fermi level the density of states, per eV and atom and averaged over about 0.1 eV, is highest (0.44) at +1.35 eV. Within 1.5 eV of the Fermi level it is lowest (0.20) at −1.30 eV.", "The rest of the states lies in shells that aren't named, such as most elements' outer s, or in no orbital, as between the atoms. At the Fermi level it is so large that the named shells are a poor description. Most metals' empty p shells aren't projected on, so their neighbours' counts and shares take in part of that weight."]}, "run_times": {"this_property": ["Our DFT code, r²SCAN single point with density of states, 2 runs (13 atoms, 8×8×8 k-mesh, 14×14×14 k-mesh for the density of states): 1.9 to 2.1 min each on 16 vCPUs (Intel Xeon).", "Of these, the runs added for the analysis of the shells (methods run: r²SCAN) used 34 vCPU-minutes.", "Of these, the runs added for the analysis of the Fermi level (methods run: r²SCAN) used 30 vCPU-minutes.", "A calculation may also rest on runs that weren't added for it."]}}